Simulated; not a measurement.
{"material": "Ni on ZnO(0001)", "family": "contacts to zinc oxide and gallium oxide", "design": {"semiconductor": "ZnO", "face": "(0001)", "contact": "Ni"}, "name": "Ni on ZnO(0001)", "semiconductor": "ZnO", "semiconductor_face": "(0001)", "contact": "Ni", "contact_structure": "fcc", "contact_space_group": "Fm-3m", "spin": "collinear, started from parallel moments", "terminating_element": null, "segregated_element": null, "method": "Periodic cells of alternating semiconductor and contact, each with two interfaces and its own orientation of the contact, which takes the strain. The learned potential PET-MAD chose each cell's endings and arrangement. Our DFT code then relaxed all but the semiconductor's middle in r²SCAN (PAW, 480 eV). A barrier joins r²SCAN's Fermi level to the bulk's HSE06 band edges through the electrostatic potential in that middle, with spin–orbit coupling in the valence edge. It is the named face's, and the interface energy is the mean of that face's and the opposite one's. The interface energy is against the bulk semiconductor and the strained contact, whose strain energy is r²SCAN's, at the chemical potentials given, which are in the middle of any range that is left free, and against the pure element for any added atoms. What any stress in that crystal adds to their difference is taken out. The comparison with measurements doesn't test that strain energy. The interface energy with no reservoir has each cell at the potentials that favour it least, of those that the two crystals allow. A relaxation has settled once its forces are under 0.12 eV/Å and the next step promises under 0.03 eV, or once they are under 0.35 eV/Å and two steps have gained under 0.03 eV.", "check_against_measurements": {"summary": "This method failed its comparison with measurements on such contacts. Against published electron barriers of 28 contacts on ZnO and β-Ga₂O₃, it was 0.57 eV off (root mean square), and 0.28 eV too low on average. The difference between two contacts was 0.75 eV off, which is worse than the 0.25 eV of predicting none, as it makes barriers vary with the metal far more than measured ones do. Compounds and interface energies are unchecked. That comparison came before the search was made to favour stoichiometric faces, and a rerun of most of its cases was still worse than predicting none. The calculated gaps of ZnO and β-Ga₂O₃ are only 2.50 and 4.19 eV, against a measured 3.35 (as quoted in Allen's thesis, University of Canterbury, 2008) and 4.88 (as quoted by Mock et al., Physical Review B 96, 245205, 2017), so hole barriers are probably too low. So these values are this method's, and aren't known to be a real contact's.", "properties": {}}, "notes": ["on this polar face the barrier is rough, as the potential's slope in the semiconductor's middle is followed in a straight line to the face", "every interface is clean and at 0 K; the search lets the outer 3 to 4 Å of each crystal mix, which for a reactive metal can take up most or all of the contact, as that may be only 11 Å thick", "the search is short and can miss the lowest arrangement, and the barriers have no image lowering or band bending", "the k-mesh is shifted to leave out the zone's centre, so states at a band's very edge aren't sampled; a negative barrier means that the Fermi level lies in the band, and its size is rough", "VASP supplied the band edges' small steps from the k-mesh to the true extrema, and the spin–orbit shift", "in choosing the cells, any more or less O than a stoichiometric face has was priced at whichever end of the semiconductor's range of chemical potentials favours it least", "the search could add or remove outer atoms, so the element that meets the contact needn't be the one that usually ends this face"], "electron_barrier_eV": 0.77, "hole_barrier_eV": 1.73, "hse06_band_gap_eV": 2.5, "interface_energy_J_per_m2": 1.71, "interface_energy_with_no_reservoir_J_per_m2": 1.71, "values_are": "means over the cells", "cells_without_a_result": 0, "barrier_standard_error_eV": 0.19, "barrier_standard_error_is": "from the 0.27 eV by which such a contact's cells usually scatter", "chemical_potentials_against_the_elements_eV": {"Zn": -1.64, "O": -1.64, "Ni": 0.0}, "cells": [{"contact_face": "(111)", "contact_strains_percent": [0.6, 0.6], "area_angstrom2": 63.6, "formula": "Ni84O63Zn63", "electron_barrier_eV": 0.69, "hole_barrier_eV": 1.81, "interface_energy_J_per_m2": 1.7, "rough_electron_barrier_at_the_opposite_face_eV": -0.2, "k_mesh": [4, 4, 1], "largest_force_eV_per_angstrom": 0.078, "relaxation_settled": true, "thickest_mixed_layer_angstrom": 0.0, "contact_atoms": 84, "contact_atoms_over_3.6_angstrom_from_the_semiconductors": 60, "structure_from_the_learned_potential": {"lattice_angstrom": [[-1.619, 8.415, 0.0], [-6.478, -5.61, 0.0], [-2.473, -0.423, 37.608]], "species": ["Ni", "Ni", "Ni", "Ni", "Ni", "Ni", "Ni", "Ni", "Ni", "Ni", "Ni", "Ni", "Ni", "Ni", "Ni", "Ni", "Ni", "Ni", "Ni", "Ni", "Ni", "Ni", "Ni", "Ni", "O", "O", "O", "O", "O", "O", "O", "Zn", "Zn", "Zn", "Zn", "Zn", "Zn", "Zn", "O", "O", "O", "O", "O", "O", "O", "Zn", "Zn", "Zn", "Zn", "Zn", "Zn", "Zn", "O", "O", "O", "O", "O", "O", "O", "Zn", "Zn", "Zn", "Zn", "Zn", "Zn", "Zn", "O", "O", "O", "O", "O", "O", "O", "Zn", "Zn", "Zn", "Zn", "Zn", "Zn", "Zn", "O", "O", "O", "O", "O", "O", "O", "Zn", "Zn", "Zn", "Zn", "Zn", "Zn", "Zn", "O", "O", "O", "O", "O", "O", "O", "Zn", "Zn", "Zn", "Zn", "Zn", "Zn", "Zn", "O", "O", "O", "O", "O", "O", "O", "Zn", "Zn", "Zn", "Zn", "Zn", "Zn", "Zn", "O", "O", "O", "O", "O", "O", "O", "Zn", "Zn", "Zn", "Zn", "Zn", "Zn", "Zn", "O", "O", "O", "O", "O", "O", "O", "Zn", "Zn", "Zn", "Zn", "Zn", "Zn", "Zn", "Ni", "Ni", "Ni", "Ni", "Ni", "Ni", "Ni", "Ni", "Ni", "Ni", "Ni", "Ni", "Ni", "Ni", "Ni", "Ni", "Ni", "Ni", "Ni", "Ni", "Ni", "Ni", "Ni", "Ni", "Ni", "Ni", "Ni", "Ni", "Ni", "Ni", "Ni", "Ni", "Ni", "Ni", "Ni", "Ni", "Ni", "Ni", "Ni", "Ni", "Ni", "Ni", "Ni", "Ni", "Ni", "Ni", "Ni", "Ni", "Ni", "Ni", "Ni", "Ni", "Ni", "Ni", "Ni", "Ni", "Ni", "Ni", "Ni", "Ni"], "cartesian_positions_angstrom": [[-5.093, -4.184, -14.706], [-6.779, -2.335, -14.707], [-1.058, 0.894, -14.708], [-5.11, 2.349, -14.71], [-5.951, -0.009, -14.71], [-3.488, 0.445, -14.711], [-2.724, 2.817, -14.636], [-4.279, -1.855, -14.633], [-7.546, 1.829, -14.636], [-4.318, 4.692, -14.522], [-1.858, -1.41, -14.523], [-1.897, 5.122, -14.524], [-6.468, -3.746, -12.849], [-4.849, 0.928, -12.831], [-5.677, -1.402, -12.792], [-2.418, 1.379, -12.795], [-6.453, 2.81, -12.794], [-1.644, 3.62, -12.583], [-0.685, -0.442, -12.582], [-4.122, -3.192, -12.58], [-7.197, 0.389, -12.575], [-3.207, -0.833, -12.574], [-4.144, 3.234, -12.573], [-3.23, 5.605, -12.492], [-4.8, -2.858, -10.764], [-1.597, 2.881, -10.761], [-0.073, -0.022, -10.761], [-3.251, -0.092, -10.753], [-4.767, 2.836, -10.751], [-6.546, 0.059, -10.75], [-3.236, 5.608, -10.598], [-6.456, 1.941, -10.184], [-3.181, 1.816, -10.183], [-4.927, -0.955, -10.184], [-6.475, -3.742, -10.183], [-4.832, 4.656, -10.023], [-1.614, 4.703, -10.021], [-1.644, -0.95, -10.022], [-6.476, -3.738, -8.207], [-4.881, -0.934, -8.205], [-6.465, 1.892, -8.204], [-3.224, 1.85, -8.204], [-4.86, 4.676, -8.08], [-1.618, -0.931, -8.079], [-1.616, 4.674, -8.078], [-6.466, 0.031, -7.515], [-4.836, 2.782, -7.515], [-3.27, -0.006, -7.514], [-8.074, 2.82, -7.514], [-1.617, 2.778, -7.513], [-4.882, -2.792, -7.513], [-3.239, 5.61, -7.452], [-4.865, -2.799, -5.547], [-6.473, 0.008, -5.548], [-3.246, 0.002, -5.548], [-4.855, 2.8, -5.548], [0.007, 0.006, -5.547], [-1.619, 2.798, -5.546], [-3.239, 5.611, -5.497], [-6.478, -3.739, -4.897], [-1.61, 4.67, -4.902], [-4.861, -0.934, -4.898], [-6.476, 1.872, -4.898], [-1.619, -0.923, -4.902], [-3.239, 1.868, -4.898], [-4.868, 4.67, -4.902], [-6.478, -3.74, -2.929], [-1.619, 4.675, -2.929], [-4.858, -0.935, -2.929], [-6.478, 1.87, -2.929], [-1.619, -0.935, -2.929], [-3.239, 1.87, -2.929], [-4.858, 4.675, -2.929], [-4.858, -2.805, -2.296], [-6.478, 0.0, -2.296], [-3.239, 0.0, -2.296], [-4.858, 2.805, -2.296], [0.0, 0.0, -2.296], [-1.619, 2.805, -2.296], [-3.239, 5.61, -2.296], [-4.858, -2.805, -0.316], [-6.478, 0.0, -0.316], [-3.239, 0.0, -0.316], [-4.858, 2.805, -0.316], [0.0, 0.0, -0.316], [-1.619, 2.805, -0.316], [-3.239, 5.61, -0.316], [-6.478, -3.74, 0.316], [-1.619, 4.675, 0.316], [-4.858, -0.935, 0.316], [-6.478, 1.87, 0.316], [-1.619, -0.935, 0.316], [-3.239, 1.87, 0.316], [-4.858, 4.675, 0.316], [-6.478, -3.74, 2.296], [-1.619, 4.675, 2.296], [-4.858, -0.935, 2.296], [-6.478, 1.87, 2.296], [-1.619, -0.935, 2.296], [-3.239, 1.87, 2.296], [-4.858, 4.675, 2.296], [-4.858, -2.805, 2.929], [-6.478, 0.0, 2.929], [-3.239, 0.0, 2.929], [-4.858, 2.805, 2.929], [0.0, 0.0, 2.929], [-1.619, 2.805, 2.929], [-3.239, 5.61, 2.929], [-4.863, -2.807, 4.908], [-6.479, 0.0, 4.907], [-3.239, 0.001, 4.907], [-4.859, 2.806, 4.906], [-0.002, 0.005, 4.908], [-1.616, 2.803, 4.908], [-3.24, 5.61, 4.907], [-6.479, -3.74, 5.55], [-1.621, 4.672, 5.53], [-4.859, -0.938, 5.528], [-6.481, 1.87, 5.528], [-1.619, -0.934, 5.53], [-3.239, 1.871, 5.529], [-4.862, 4.676, 5.529], [-6.484, 1.867, 7.507], [-4.854, -0.938, 7.508], [-3.24, 1.876, 7.509], [-4.861, 4.676, 7.509], [-1.62, -0.935, 7.51], [-1.621, 4.672, 7.511], [-6.479, -3.741, 7.536], [-4.867, 2.804, 8.121], [-6.476, -0.005, 8.121], [-3.239, 0.005, 8.122], [-3.242, 5.609, 8.123], [-4.853, -2.801, 8.147], [-1.629, 2.808, 8.148], [-1.622, 8.405, 8.148], [-4.888, 2.802, 10.097], [-6.462, -0.019, 10.097], [-3.235, 0.023, 10.099], [-3.243, 5.607, 10.105], [-4.84, -2.801, 10.134], [-1.63, 8.388, 10.135], [-1.637, 2.818, 10.135], [-6.479, -3.747, 10.751], [-1.613, 4.707, 10.816], [-1.657, -0.949, 10.819], [-4.839, 4.652, 10.825], [-3.287, 1.893, 10.829], [-4.823, -0.913, 10.832], [-6.478, 1.822, 10.836], [-3.268, 5.648, 12.943], [-4.886, 0.971, 12.976], [-3.259, -0.891, 12.997], [-4.084, 3.309, 12.997], [-7.314, 0.495, 12.996], [-4.107, -3.214, 13.073], [-0.806, -0.413, 13.077], [-6.509, 2.87, 13.079], [-1.652, 3.743, 13.082], [-5.72, -1.38, 13.085], [-2.431, 1.43, 13.09], [-6.506, -3.7, 13.179], [-2.987, -2.286, 14.989], [-2.186, 6.566, 14.986], [-3.022, 4.251, 14.99], [-4.609, -0.423, 14.995], [-6.236, 1.428, 14.992], [-3.822, 1.91, 14.995], [-5.429, 3.789, 15.024], [-2.179, 0.032, 15.024], [-7.06, -0.901, 15.024], [-5.423, -2.752, 15.076], [-6.228, -5.113, 15.074], [-1.396, 2.376, 15.076], [-7.584, 1.895, 16.999], [-6.786, -2.294, 17.028], [-1.11, 0.973, 17.026], [-1.913, -1.365, 16.993], [-4.357, 4.723, 17.0], [-1.934, 5.178, 16.99], [-2.753, 2.85, 17.002], [-3.538, 0.507, 16.987], [-4.338, -1.823, 17.011], [-5.155, -4.164, 17.034], [-5.166, 2.373, 16.987], [-5.968, 0.031, 16.984], [-0.833, -0.426, 18.983], [-1.67, 3.782, 18.983], [-2.467, 1.444, 18.98], [-3.263, -0.898, 18.989], [-4.081, -3.228, 19.021], [-3.28, 5.653, 18.987], [-4.098, 3.313, 18.988], [-4.891, 0.964, 18.97], [-5.698, -1.368, 18.994], [-6.508, -3.693, 19.007], [-6.506, 2.844, 18.993], [-7.32, 0.499, 18.97], [-2.179, 0.036, 20.958], [-3.035, 4.253, 20.97], [-3.827, 1.901, 20.955], [-4.614, -0.453, 20.968], [-5.425, -2.763, 21.026], [-3.006, -2.302, 21.021], [-5.439, 3.786, 21.022], [-6.236, 1.437, 20.949], [-7.058, -0.902, 20.952], [-1.389, 2.391, 20.962], [-6.223, -5.084, 20.975], [-2.195, 6.588, 20.951]]}, "structure_relaxed_in_r2scan": {"lattice_angstrom": [[-1.619, 8.415, 0.0], [-6.478, -5.61, 0.0], [-2.446, -0.435, 37.765]], "species": ["Ni", "Ni", "Ni", "Ni", "Ni", "Ni", "Ni", "Ni", "Ni", "Ni", "Ni", "Ni", "Ni", "Ni", "Ni", "Ni", "Ni", "Ni", "Ni", "Ni", "Ni", "Ni", "Ni", "Ni", "O", "O", "O", "O", "O", "O", "O", "Zn", "Zn", "Zn", "Zn", "Zn", "Zn", "Zn", "O", "O", "O", "O", "O", "O", "O", "Zn", "Zn", "Zn", "Zn", "Zn", "Zn", "Zn", "O", "O", "O", "O", "O", "O", "O", "Zn", "Zn", "Zn", "Zn", "Zn", "Zn", "Zn", "O", "O", "O", "O", "O", "O", "O", "Zn", "Zn", "Zn", "Zn", "Zn", "Zn", "Zn", "O", "O", "O", "O", "O", "O", "O", "Zn", "Zn", "Zn", "Zn", "Zn", "Zn", "Zn", "O", "O", "O", "O", "O", "O", "O", "Zn", "Zn", "Zn", "Zn", "Zn", "Zn", "Zn", "O", "O", "O", "O", "O", "O", "O", "Zn", "Zn", "Zn", "Zn", "Zn", "Zn", "Zn", "O", "O", "O", "O", "O", "O", "O", "Zn", "Zn", "Zn", "Zn", "Zn", "Zn", "Zn", "O", "O", "O", "O", "O", "O", "O", "Zn", "Zn", "Zn", "Zn", "Zn", "Zn", "Zn", "Ni", "Ni", "Ni", "Ni", "Ni", "Ni", "Ni", "Ni", "Ni", "Ni", "Ni", "Ni", "Ni", "Ni", "Ni", "Ni", "Ni", "Ni", "Ni", "Ni", "Ni", "Ni", "Ni", "Ni", "Ni", "Ni", "Ni", "Ni", "Ni", "Ni", "Ni", "Ni", "Ni", "Ni", "Ni", "Ni", "Ni", "Ni", "Ni", "Ni", "Ni", "Ni", "Ni", "Ni", "Ni", "Ni", "Ni", "Ni", "Ni", "Ni", "Ni", "Ni", "Ni", "Ni", "Ni", "Ni", "Ni", "Ni", "Ni", "Ni"], "cartesian_positions_angstrom": [[-5.097, -4.197, -14.739], [-6.762, -2.33, -14.738], [-1.066, 0.907, -14.74], [-5.109, 2.342, -14.736], [-5.94, -0.004, -14.733], [-3.492, 0.451, -14.737], [-2.711, 2.821, -14.69], [-4.28, -1.864, -14.689], [-7.552, 1.838, -14.688], [-4.306, 4.684, -14.623], [-1.869, -1.414, -14.622], [-1.892, 5.136, -14.62], [-6.466, -3.745, -12.864], [-4.846, 0.93, -12.832], [-5.664, -1.408, -12.8], [-2.416, 1.391, -12.802], [-6.459, 2.805, -12.801], [-1.627, 3.64, -12.642], [-0.708, -0.439, -12.642], [-4.111, -3.216, -12.644], [-7.204, 0.403, -12.627], [-3.21, -0.848, -12.631], [-4.123, 3.238, -12.632], [-3.228, 5.606, -12.57], [-4.827, -2.835, -10.763], [-1.6, 2.847, -10.755], [-0.04, -0.007, -10.758], [-3.24, -0.048, -10.745], [-4.808, 2.826, -10.745], [-6.513, 0.034, -10.74], [-3.234, 5.61, -10.602], [-6.469, 1.907, -10.141], [-3.208, 1.85, -10.142], [-4.885, -0.944, -10.143], [-6.473, -3.738, -10.141], [-4.842, 4.669, -10.054], [-1.614, 4.69, -10.051], [-1.628, -0.941, -10.052], [-6.474, -3.738, -8.172], [-4.868, -0.934, -8.171], [-6.469, 1.884, -8.169], [-3.229, 1.861, -8.171], [-4.861, 4.675, -8.095], [-1.616, -0.929, -8.093], [-1.613, 4.673, -8.092], [-6.469, 0.018, -7.506], [-4.844, 2.794, -7.506], [-3.253, -0.002, -7.506], [-8.082, 2.815, -7.503], [-1.615, 2.791, -7.504], [-4.869, -2.796, -7.503], [-3.236, 5.611, -7.476], [-4.861, -2.801, -5.536], [-6.473, 0.005, -5.538], [-3.242, 0.001, -5.538], [-4.854, 2.801, -5.538], [0.007, 0.003, -5.536], [-1.618, 2.8, -5.536], [-3.237, 5.61, -5.512], [-6.476, -3.739, -4.895], [-1.613, 4.672, -4.9], [-4.858, -0.934, -4.896], [-6.474, 1.871, -4.896], [-1.618, -0.929, -4.9], [-3.237, 1.869, -4.896], [-4.862, 4.673, -4.9], [-6.478, -3.74, -2.929], [-1.619, 4.675, -2.929], [-4.858, -0.935, -2.929], [-6.478, 1.87, -2.929], [-1.619, -0.935, -2.929], [-3.239, 1.87, -2.929], [-4.858, 4.675, -2.929], [-4.858, -2.805, -2.296], [-6.478, 0.0, -2.296], [-3.239, 0.0, -2.296], [-4.858, 2.805, -2.296], [0.0, 0.0, -2.296], [-1.619, 2.805, -2.296], [-3.239, 5.61, -2.296], [-4.858, -2.805, -0.316], [-6.478, 0.0, -0.316], [-3.239, 0.0, -0.316], [-4.858, 2.805, -0.316], [0.0, 0.0, -0.316], [-1.619, 2.805, -0.316], [-3.239, 5.61, -0.316], [-6.478, -3.74, 0.316], [-1.619, 4.675, 0.316], [-4.858, -0.935, 0.316], [-6.478, 1.87, 0.316], [-1.619, -0.935, 0.316], [-3.239, 1.87, 0.316], [-4.858, 4.675, 0.316], [-6.478, -3.74, 2.296], [-1.619, 4.675, 2.296], [-4.858, -0.935, 2.296], [-6.478, 1.87, 2.296], [-1.619, -0.935, 2.296], [-3.239, 1.87, 2.296], [-4.858, 4.675, 2.296], [-4.858, -2.805, 2.929], [-6.478, 0.0, 2.929], [-3.239, 0.0, 2.929], [-4.858, 2.805, 2.929], [0.0, 0.0, 2.929], [-1.619, 2.805, 2.929], [-3.239, 5.61, 2.929], [-4.863, -2.808, 4.9], [-6.479, -0.001, 4.898], [-3.239, -0.0, 4.898], [-4.859, 2.805, 4.898], [-0.002, 0.004, 4.9], [-1.616, 2.803, 4.9], [-3.24, 5.609, 4.898], [-6.479, -3.74, 5.543], [-1.621, 4.673, 5.524], [-4.858, -0.938, 5.521], [-6.48, 1.87, 5.52], [-1.619, -0.935, 5.524], [-3.238, 1.871, 5.522], [-4.86, 4.675, 5.523], [-6.485, 1.867, 7.489], [-4.856, -0.938, 7.491], [-3.242, 1.876, 7.492], [-4.86, 4.675, 7.493], [-1.623, -0.935, 7.494], [-1.622, 4.675, 7.495], [-6.48, -3.74, 7.521], [-4.867, 2.803, 8.112], [-6.475, -0.003, 8.112], [-3.241, 0.006, 8.114], [-3.242, 5.61, 8.119], [-4.851, -2.8, 8.133], [-1.631, 2.811, 8.134], [-1.623, 8.403, 8.133], [-4.89, 2.8, 10.078], [-6.46, -0.016, 10.077], [-3.238, 0.026, 10.081], [-3.244, 5.609, 10.091], [-4.84, -2.799, 10.109], [-1.629, 8.389, 10.108], [-1.639, 2.821, 10.109], [-6.481, -3.744, 10.708], [-1.607, 4.707, 10.796], [-1.656, -0.94, 10.798], [-4.844, 4.651, 10.802], [-3.281, 1.896, 10.809], [-4.827, -0.915, 10.813], [-6.482, 1.829, 10.818], [-3.284, 5.652, 12.99], [-4.904, 0.977, 13.005], [-3.281, -0.882, 13.027], [-4.102, 3.311, 13.028], [-7.328, 0.502, 13.028], [-4.123, -3.217, 13.081], [-0.832, -0.406, 13.092], [-6.528, 2.867, 13.089], [-1.664, 3.754, 13.096], [-5.73, -1.371, 13.093], [-2.456, 1.439, 13.103], [-6.524, -3.696, 13.16], [-3.002, -2.291, 15.028], [-2.203, 6.574, 15.03], [-3.025, 4.255, 15.035], [-4.624, -0.422, 15.032], [-6.249, 1.437, 15.028], [-3.83, 1.914, 15.034], [-5.438, 3.79, 15.052], [-2.196, 0.034, 15.056], [-7.07, -0.893, 15.054], [-5.437, -2.754, 15.089], [-6.245, -5.106, 15.091], [-1.4, 2.381, 15.094], [-7.585, 1.898, 17.051], [-6.782, -2.295, 17.066], [-1.112, 0.972, 17.069], [-1.916, -1.366, 17.045], [-4.351, 4.717, 17.054], [-1.928, 5.18, 17.049], [-2.745, 2.846, 17.055], [-3.539, 0.506, 17.045], [-4.34, -1.825, 17.057], [-5.155, -4.168, 17.071], [-5.163, 2.373, 17.041], [-5.967, 0.035, 17.043], [-0.827, -0.432, 19.052], [-1.652, 3.778, 19.053], [-2.455, 1.439, 19.051], [-3.257, -0.904, 19.055], [-4.07, -3.234, 19.069], [-3.267, 5.646, 19.057], [-4.081, 3.31, 19.056], [-4.881, 0.964, 19.044], [-5.688, -1.371, 19.057], [-6.497, -3.7, 19.064], [-6.498, 2.841, 19.056], [-7.311, 0.499, 19.046], [-2.172, 0.029, 21.042], [-3.002, 4.245, 21.067], [-3.803, 1.901, 21.043], [-4.601, -0.447, 21.063], [-5.409, -2.772, 21.083], [-2.988, -2.307, 21.082], [-5.418, 3.777, 21.081], [-6.221, 1.435, 21.04], [-7.035, -0.905, 21.041], [-1.368, 2.376, 21.046], [-6.214, -5.101, 21.066], [-2.178, 6.578, 21.044]]}}, {"contact_face": "(111)", "contact_strains_percent": [-0.4, -0.4], "area_angstrom2": 36.3, "formula": "Ni49O36Zn36", "electron_barrier_eV": 0.84, "hole_barrier_eV": 1.66, "interface_energy_J_per_m2": 1.71, "rough_electron_barrier_at_the_opposite_face_eV": -0.04, "k_mesh": [6, 6, 1], "largest_force_eV_per_angstrom": 0.107, "relaxation_settled": true, "thickest_mixed_layer_angstrom": 0.0, "contact_atoms": 49, "contact_atoms_over_3.6_angstrom_from_the_semiconductors": 35, "structure_from_the_learned_potential": {"lattice_angstrom": [[6.478, 0.0, 0.0], [-3.239, 5.61, 0.0], [0.002, 2.163, 37.702]], "species": ["Ni", "Ni", "Ni", "Ni", "Ni", "Ni", "Ni", "Ni", "Ni", "Ni", "Ni", "Ni", "Ni", "Ni", "O", "O", "O", "O", "Zn", "Zn", "Zn", "Zn", "O", "O", "O", "O", "Zn", "Zn", "Zn", "Zn", "O", "O", "O", "O", "Zn", "Zn", "Zn", "Zn", "O", "O", "O", "O", "Zn", "Zn", "Zn", "Zn", "O", "O", "O", "O", "Zn", "Zn", "Zn", "Zn", "O", "O", "O", "O", "Zn", "Zn", "Zn", "Zn", "O", "O", "O", "O", "Zn", "Zn", "Zn", "Zn", "O", "O", "O", "O", "Zn", "Zn", "Zn", "Zn", "O", "O", "O", "O", "Zn", "Zn", "Zn", "Zn", "Ni", "Ni", "Ni", "Ni", "Ni", "Ni", "Ni", "Ni", "Ni", "Ni", "Ni", "Ni", "Ni", "Ni", "Ni", "Ni", "Ni", "Ni", "Ni", "Ni", "Ni", "Ni", "Ni", "Ni", "Ni", "Ni", "Ni", "Ni", "Ni", "Ni", "Ni", "Ni", "Ni", "Ni", "Ni"], "cartesian_positions_angstrom": [[-1.743, 3.172, -14.709], [2.888, 4.786, -14.704], [0.581, 3.956, -14.708], [4.265, 0.796, -14.665], [-1.309, 5.587, -14.653], [2.405, 2.339, -14.636], [0.094, 1.582, -14.557], [1.507, 5.036, -12.807], [-0.812, 4.225, -12.785], [3.348, 3.446, -12.781], [2.898, 0.938, -12.609], [5.17, 1.929, -12.574], [1.103, 2.638, -12.554], [0.499, 0.22, -12.555], [3.208, 0.088, -10.815], [4.872, 2.691, -10.758], [1.527, 2.855, -10.682], [-3.152, 5.585, -10.688], [1.607, 4.752, -10.169], [-1.546, 4.592, -10.156], [3.174, 1.94, -10.101], [0.002, 1.817, -10.03], [1.616, 4.7, -8.193], [-1.598, 4.65, -8.184], [3.221, 1.89, -8.145], [0.0, 1.86, -8.088], [3.258, 5.578, -7.514], [3.235, 0.01, -7.519], [1.608, 2.842, -7.501], [4.849, 2.798, -7.487], [0.004, -0.007, -5.547], [4.855, 2.805, -5.527], [-0.001, 5.614, -5.552], [1.617, 2.815, -5.537], [1.617, 4.683, -4.898], [3.231, 1.871, -4.899], [-1.615, 4.675, -4.897], [0.002, 1.864, -4.904], [1.619, 4.675, -2.929], [3.239, 1.87, -2.929], [-1.619, 4.675, -2.929], [0.0, 1.87, -2.929], [0.0, 0.0, -2.296], [4.858, 2.805, -2.296], [0.0, 5.61, -2.296], [1.619, 2.805, -2.296], [0.0, 0.0, -0.316], [4.858, 2.805, -0.316], [0.0, 5.61, -0.316], [1.619, 2.805, -0.316], [1.619, 4.675, 0.316], [3.239, 1.87, 0.316], [-1.619, 4.675, 0.316], [0.0, 1.87, 0.316], [1.619, 4.675, 2.296], [3.239, 1.87, 2.296], [-1.619, 4.675, 2.296], [0.0, 1.87, 2.296], [0.0, 0.0, 2.929], [4.858, 2.805, 2.929], [0.0, 5.61, 2.929], [1.619, 2.805, 2.929], [0.0, -0.0, 4.909], [4.857, 2.806, 4.906], [0.004, 5.61, 4.907], [1.62, 2.803, 4.907], [1.619, 4.67, 5.534], [3.239, 1.869, 5.535], [-1.616, 4.675, 5.53], [-0.002, 1.871, 5.531], [3.242, 1.868, 7.515], [-1.609, 4.678, 7.511], [-0.006, 1.873, 7.512], [1.622, 4.662, 7.515], [0.002, -0.001, 8.107], [3.249, -0.0, 8.142], [4.854, 2.811, 8.141], [1.618, 2.791, 8.144], [0.002, -0.0, 10.088], [4.843, 2.837, 10.121], [3.276, -0.004, 10.123], [1.606, 2.761, 10.127], [1.666, 4.63, 10.791], [-1.612, 4.729, 10.809], [-0.055, 1.85, 10.811], [3.252, 1.863, 10.853], [-3.132, 5.606, 12.965], [4.744, 1.598, 13.019], [2.412, 0.78, 13.033], [2.874, 3.216, 13.031], [0.588, 2.413, 13.108], [-1.274, 3.981, 13.112], [1.013, 4.811, 13.126], [3.344, 1.865, 15.016], [1.032, 1.051, 15.031], [3.793, 4.276, 15.031], [5.206, 0.274, 15.033], [-0.818, 2.66, 15.063], [1.498, 3.472, 15.07], [-0.366, 5.072, 15.071], [4.263, 2.935, 17.032], [0.103, 3.736, 17.058], [-1.751, 5.337, 17.042], [-0.355, 1.331, 17.043], [2.417, 4.542, 17.044], [3.808, 0.534, 17.034], [1.956, 2.13, 17.036], [-1.289, 4.002, 19.043], [1.029, 4.804, 19.045], [2.419, 0.796, 19.032], [0.566, 2.403, 19.048], [-3.135, 5.606, 19.037], [4.73, 1.602, 19.034], [2.874, 3.202, 19.041], [-0.356, 5.064, 21.039], [5.197, 0.26, 21.027], [3.34, 1.868, 21.034], [1.481, 3.471, 21.07], [1.033, 1.068, 21.023], [-0.824, 2.676, 21.051], [3.795, 4.269, 21.036]]}, "structure_relaxed_in_r2scan": {"lattice_angstrom": [[6.478, 0.0, 0.0], [-3.239, 5.61, 0.0], [-0.036, 2.119, 37.835]], "species": ["Ni", "Ni", "Ni", "Ni", "Ni", "Ni", "Ni", "Ni", "Ni", "Ni", "Ni", "Ni", "Ni", "Ni", "O", "O", "O", "O", "Zn", "Zn", "Zn", "Zn", "O", "O", "O", "O", "Zn", "Zn", "Zn", "Zn", "O", "O", "O", "O", "Zn", "Zn", "Zn", "Zn", "O", "O", "O", "O", "Zn", "Zn", "Zn", "Zn", "O", "O", "O", "O", "Zn", "Zn", "Zn", "Zn", "O", "O", "O", "O", "Zn", "Zn", "Zn", "Zn", "O", "O", "O", "O", "Zn", "Zn", "Zn", "Zn", "O", "O", "O", "O", "Zn", "Zn", "Zn", "Zn", "O", "O", "O", "O", "Zn", "Zn", "Zn", "Zn", "Ni", "Ni", "Ni", "Ni", "Ni", "Ni", "Ni", "Ni", "Ni", "Ni", "Ni", "Ni", "Ni", "Ni", "Ni", "Ni", "Ni", "Ni", "Ni", "Ni", "Ni", "Ni", "Ni", "Ni", "Ni", "Ni", "Ni", "Ni", "Ni", "Ni", "Ni", "Ni", "Ni", "Ni", "Ni"], "cartesian_positions_angstrom": [[-1.741, 3.18, -14.748], [2.879, 4.788, -14.722], [0.572, 3.959, -14.732], [4.272, 0.798, -14.723], [-1.306, 5.594, -14.711], [2.412, 2.36, -14.705], [0.104, 1.58, -14.656], [1.474, 5.058, -12.823], [-0.821, 4.245, -12.808], [3.355, 3.446, -12.793], [2.881, 0.982, -12.689], [5.175, 1.916, -12.655], [1.095, 2.658, -12.621], [0.495, 0.221, -12.616], [3.235, 0.032, -10.803], [4.852, 2.725, -10.749], [1.552, 2.837, -10.674], [-3.173, 5.587, -10.676], [1.625, 4.718, -10.131], [-1.566, 4.615, -10.134], [3.185, 1.894, -10.112], [-0.009, 1.835, -10.064], [1.619, 4.687, -8.153], [-1.6, 4.65, -8.156], [3.223, 1.871, -8.14], [-0.004, 1.856, -8.098], [3.258, 5.585, -7.514], [3.239, 0.001, -7.509], [1.61, 2.819, -7.508], [4.849, 2.789, -7.497], [0.003, -0.007, -5.538], [4.853, 2.801, -5.526], [-0.002, 5.61, -5.537], [1.615, 2.809, -5.533], [1.618, 4.678, -4.901], [3.23, 1.87, -4.901], [-1.618, 4.671, -4.9], [-0.002, 1.864, -4.906], [1.619, 4.675, -2.929], [3.239, 1.87, -2.929], [-1.619, 4.675, -2.929], [0.0, 1.87, -2.929], [0.0, 0.0, -2.296], [4.858, 2.805, -2.296], [0.0, 5.61, -2.296], [1.619, 2.805, -2.296], [0.0, 0.0, -0.316], [4.858, 2.805, -0.316], [0.0, 5.61, -0.316], [1.619, 2.805, -0.316], [1.619, 4.675, 0.316], [3.239, 1.87, 0.316], [-1.619, 4.675, 0.316], [0.0, 1.87, 0.316], [1.619, 4.675, 2.296], [3.239, 1.87, 2.296], [-1.619, 4.675, 2.296], [0.0, 1.87, 2.296], [0.0, 0.0, 2.929], [4.858, 2.805, 2.929], [0.0, 5.61, 2.929], [1.619, 2.805, 2.929], [-0.001, 0.001, 4.899], [4.856, 2.808, 4.896], [0.003, 5.611, 4.897], [1.619, 2.804, 4.896], [1.618, 4.673, 5.534], [3.238, 1.871, 5.532], [-1.617, 4.678, 5.53], [-0.003, 1.873, 5.53], [3.244, 1.87, 7.498], [-1.608, 4.682, 7.498], [-0.004, 1.874, 7.497], [1.625, 4.664, 7.503], [0.005, 0.001, 8.114], [3.252, 0.003, 8.143], [4.857, 2.812, 8.139], [1.622, 2.792, 8.144], [0.002, 0.007, 10.081], [4.845, 2.84, 10.103], [3.276, 0.006, 10.109], [1.612, 2.768, 10.11], [1.658, 4.638, 10.779], [-1.609, 4.728, 10.799], [-0.046, 1.864, 10.808], [3.255, 1.873, 10.856], [-3.11, 5.629, 13.022], [4.764, 1.627, 13.049], [2.44, 0.808, 13.063], [2.898, 3.234, 13.059], [0.604, 2.436, 13.123], [-1.25, 4.014, 13.128], [1.041, 4.832, 13.141], [3.35, 1.879, 15.042], [1.036, 1.069, 15.068], [3.801, 4.292, 15.067], [5.208, 0.286, 15.072], [-0.816, 2.674, 15.089], [1.503, 3.486, 15.094], [-0.36, 5.088, 15.097], [4.255, 2.938, 17.076], [0.097, 3.739, 17.091], [-1.759, 5.343, 17.088], [-0.366, 1.336, 17.089], [2.411, 4.545, 17.091], [3.8, 0.54, 17.078], [1.947, 2.133, 17.079], [-1.296, 3.99, 19.094], [1.019, 4.792, 19.096], [2.411, 0.785, 19.09], [0.557, 2.39, 19.099], [-3.142, 5.594, 19.097], [4.722, 1.589, 19.093], [2.868, 3.19, 19.091], [-0.377, 5.048, 21.106], [5.17, 0.239, 21.102], [3.324, 1.846, 21.103], [1.472, 3.445, 21.121], [1.007, 1.046, 21.1], [-0.834, 2.647, 21.114], [3.785, 4.247, 21.106]]}}], "notes_on_the_results": {"notes": ["the learned potential has no spin; in r²SCAN the moments were started parallel, and some may have turned over; no other start was tried, though another order may lie lower, and the real crystal may be antiferromagnetic or nonmagnetic"]}, "run_times": ["structure search with the learned potential PET-MAD, 2 runs (121 to 210 atoms): 785 to 902 s each on 16 vCPUs (AMD EPYC).", "r²SCAN relaxation in our DFT code, 2 runs (121 to 210 atoms): 364 to 1,618 s each on 16 vCPUs (AMD EPYC, Intel Xeon).", "r²SCAN single point in our DFT code (210 atoms): 13,642 s on 60 vCPUs (AMD EPYC).", "r²SCAN single point in our DFT code (121 atoms): 372 s on 60 vCPUs (AMD EPYC).", "r²SCAN relaxation of the bulk contact, strained and unstrained, in our DFT code, 2 runs (1 atoms): 19 to 20 s each on 4 vCPUs (AMD EPYC)."]}